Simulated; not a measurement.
{"formula": "Y6AuP2Se3", "space_group": "C2/m", "property": "electric field gradients and quadrupole couplings", "method": {"name": "r²SCAN", "program": "dft", "known_error": "These runs use's own PAW data, which differ from the ground state's."}, "notes": ["The gradients are for atoms at rest. Vzz is the tensor's principal value of largest size. A coupling is the size of eQVzz/h, for the isotope's tabulated quadrupole moment Q (Stone, IAEA, INDC(NDS)-0833, 2021). A site's number counts its element's sites in the structure's order.", "Spin–orbit coupling is left out, which can move the gradients at and beside Au. In our tests it moved some heavy elements' by next to nothing, and Bi's in Bi₂Se₃ by over half."], "caution": "Some of these results are doubtful; see the notes after them.", "values": {"sites": {"Y1": {"Vzz_1e21_V_per_m2": -2.52, "asymmetry": 0.17}, "Y2": {"Vzz_1e21_V_per_m2": 0.49, "asymmetry": 0.39}, "Y3": {"Vzz_1e21_V_per_m2": -1.0, "asymmetry": 0.78}, "Au": {"Vzz_1e21_V_per_m2": 16.7, "asymmetry": 0.73, "Vzz_axis": "along b", "isotope": "197Au", "quadrupole_coupling_size_MHz": 221, "highest_NQR_line_MHz": 120}, "P": {"Vzz_1e21_V_per_m2": 0.59, "asymmetry": 0.26}, "Se1": {"Vzz_1e21_V_per_m2": 2.07, "asymmetry": 0.83}, "Se2": {"Vzz_1e21_V_per_m2": 1.44, "asymmetry": 0.99}}}, "structure": {"cell": {"a": 17.854, "b": 4.028, "c": 8.251, "beta": 103.69}, "sites": [["Y", "4i", 0.1668, 0, 0.0969], ["Y", "4i", 0.1721, 0, 0.5724], ["Y", "4i", 0.4954, 0, 0.7499], ["Au", "2a", 0, 0, 0], ["P", "4i", 0.3326, 0, 0.6642], ["Se", "2c", 0, 0, 0.5], ["Se", "4i", 0.3322, 0, 0.1687]], "relaxed_in": "r²SCAN", "starting_structure": "a calculated one from the Alexandria database"}, "ground_state": {"method": "r²SCAN", "program": "dft", "energy_above_hull_meV_per_atom": 41, "magnetic_order": "none"}, "notes_on_the_results": {"notes": ["At Au, a coarser mesh of k-points changes the gradient by 6%.", "By Löwdin's projections in the DFT code, Au's d orbitals hold 9.55 electrons, and dxy + dx²−y² − (dxz + dyz)/2 − dz² is −0.01, with z along the axis of Vzz. These counts move charge from anions to cations, so they compare only between sites with like neighbours, and to about 0.03 electron. A positive imbalance makes Vzz more positive, but uneven p orbitals, which aren't counted, often outweigh it.", "The gradient at Au is less sure than the known error says. Those of linear gold(I) were 11 to 38% too small, and those of square-planar gold(III) up to 1.9 mm/s off, most of all where the measured one is near zero.", "At Y1, Y2, Y3, P, Se1 and Se2, a coarser mesh of k-points may change the gradient by up to a quarter, or by 0.04 × 10²¹ V/m² where it is small.", "Where the asymmetry is near 1, Vzz's sign and axis say little."]}, "run_times": {"this_property": ["r²SCAN single point with electric field gradients (12 atoms, 756 k-points): 3.8 min on 4 vCPUs (Intel Xeon).", "r²SCAN single point with electric field gradients on a coarser k-mesh as a check (12 atoms, 288 k-points): 75 s on 4 vCPUs (Intel Xeon).", "r²SCAN single point (12 atoms, 288 k-points): 18 s on 16 vCPUs (AMD EPYC).", "Together these used 25 vCPU-minutes."]}}